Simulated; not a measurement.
{"formula": "RbCl", "space_group": "Fm-3m", "property": "the optical frequencies, with the atoms that move in each", "method": {"name": "lattice dynamics at Γ, starting from the crystal as relaxed in RPBE", "program": "our DFT code", "run_in": "RPBE", "as_run": ["Our DFT code calculated the vibrations at Γ by perturbation theory in RPBE, for the relaxed crystal."], "in_general": "The harmonic frequencies at the zone centre of the primitive cell are calculated in the ground state's own method and magnetic order, for a metal or an insulator. They leave out the longitudinal shift, anharmonicity and the rest of the zone, so they can't show that a crystal is stable. Against 15 or more crystals' measurements, r²SCAN's and HSE06's highest frequency was typically 2 or 3% off, more if soft. Our DFT code gives the force constants, or VASP the forces on displaced atoms, from which our own scripts take them. The scripts impose the crystal's symmetry and the acoustic sum rule, and find the modes."}, "notes": ["Our DFT code calculated the vibrations at Γ by perturbation theory in RPBE, for the relaxed crystal."], "structure": {"cell": {"a": 6.915}, "sites": [["Rb", "4a", 0, 0, 0], ["Cl", "4b", 0.5, 0.5, 0.5]], "relaxed_in": "RPBE", "starting_structure": "a measured one from the Crystallography Open Database"}, "values": {"lowest_optical_vibration_at_Γ_in_cm⁻¹": 84, "highest_vibration_at_Γ_without_the_longitudinal_shift_in_cm⁻¹": 84}, "notes_on_the_results": {"notes": ["Optical vibrations at Γ in cm⁻¹: 84 (×3). Its kinetic energy is 71% Cl and 29% Rb. In a polar crystal these are the transverse frequencies.", "Each element's frequency in cm⁻¹, if one of its atoms moved in every primitive cell, all in step, with the other atoms held, as a root mean square over sites and directions: Rb 45 and Cl 70. The root mean square of all the frequencies at Γ, with the three acoustic ones as zero, is 59 cm⁻¹."]}, "run_times": {"this_calculation": ["Our DFT code, RPBE DFPT Γ-point phonons with their ground state (2 atoms, 5×5×5 k-mesh): 2 s on 4 vCPUs (Intel Xeon)."]}}